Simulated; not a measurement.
{"material": "P-6m2 NbN(10-10) on Fm-3m TiC(100)", "family": "joints between two conductors", "design": {"substrate": "TiC", "film": "NbN P-6m2", "fit": 1}, "method": "One abrupt interface between two stoichiometric slabs in vacuum, at 0 K, with the film strained to the substrate. Indices are on the axes of each space group's standard setting. Each crystal was relaxed beforehand in r²SCAN+rVV10 in VASP. The learned potential PET-MAD ranked its faces and endings, and with D3 chose the arrangement, and but for magnetic metals and some other magnets set the film's thinning and inner displacements and each slab's far face, which DFT holds as they are. r²SCAN+rVV10 in our DFT code (PAW, 480 eV, dipole correction) relaxed up to 6 Å on each side of the interface, and the same atoms of each slab alone, for up to three pairs of endings. The values are those of the pair with the highest work of separation less the cost of its two cuts, which is the potential's less what the bare slabs gain in DFT.", "check_against_measurements": {"summary": "The works were compared with published values for 30 pairs. The 6 pairs of solid elements, whose values rest on estimated surface energies, were 0.27 J/m² off (root mean square), but the 24 of a metal on a carbide, nitride or boride, mostly measured as liquid drops and then raised by 28% (the median by which the solid metals' calculated surface energies exceed their liquids' measured surface tensions), were 1.3 J/m² too high on average, and their differences hardly beat predicting none (1.15 against 1.26 J/m²). The work functions of 41 faces, nearly all of elements, were 0.31 eV off, and 0.11 eV too low on average. Works between other compounds, and the distance, are unchecked. About a fifth of the library was added after this comparison: most of its magnets, ordered alloys and semimetals, every crystal of over 24 atoms, and those with Pr, Nd or a noble gas.", "properties": {"work of separation": {"bar": "missed, with an error in a change of 1.18 J/m², against a bar of 0.45 and 1.44 for predicting no change", "least_change_taken_as_resolved": "1.45 J/m²"}, "contact potential": {"bar": "missed, with an error in a change of 0.41 eV, against a bar of 0.30 and 0.82 for predicting no change", "least_change_taken_as_resolved": "0.45 eV"}}}, "warnings": ["Nothing tests how far the two crystals would react in time, or whether this interface could be grown. Other faces, endings or oxygen contents can give very different values."], "substrate": {"formula": "TiC", "space_group": "Fm-3m", "lattice_lengths_A": [4.326, 4.326, 4.326], "face": "(100)", "cells_in_the_ending": 1, "outer_planes_before_relaxing": "TiC, TiC at 2.2 Å", "on_the_relaxed_bare_face": "each element's outermost atom lies at a depth of 0.0 Å for C and 0.1 Å for Ti", "bare_work_function_eV": 4.63}, "film": {"formula": "NbN", "space_group": "P-6m2", "lattice_lengths_A": [2.948, 2.948, 2.873], "face": "(10-10)", "cells_in_the_ending": 1, "outer_planes_before_relaxing": "N, Nb at 0.9 Å, N at 2.6 Å", "on_the_relaxed_bare_face": "each element's outermost atom lies at a depth of 0.0 Å for N and 0.6 Å for Nb", "note": "The lattice lengths are the unstrained crystal's, and the bare levels the strained film's.", "bare_work_function_eV": 5.7}, "fit": "9 cells of NbN(10-10) on 8 of TiC(100), with [1-210] along [001], in 74.9 Å² and 186 atoms; the film is strained by +0.4% and −2.2% in the plane and +0.6% along its normal", "values": {"work_of_separation_J_per_m2": 1.03, "shortest_distance_across_A": 1.41, "contact_potential_eV": 1.07}, "standard_errors": {}, "definitions": {"work_of_separation_J_per_m2": "The energy to part the interface into two relaxed slabs, with the film still strained.", "shortest_distance_across_A": "The shortest distance between an atom of the substrate and one of the film.", "contact_potential_eV": "The film's work function less the substrate's, on the bare faces that join."}, "search": ["the learned potential PET-MAD, with D3's dispersion, relaxed 32 placings, and has a work of separation of 1.38 J/m² for this one", "TiC ends, before relaxing and in one cell of its face, in TiC, TiC at 2.2 Å", "NbN ends, before relaxing and in one cell of its face, in N, Nb at 0.9 Å, N at 2.6 Å"], "other_endings": [], "bonding": "shortest distance across 1.41 Å (N–C, the film's atom first); contacts within 1.17 times their covalent radii and 0.7 Å of both atoms' shortest: N–C 1.3 per nm² at 1.41 Å, N–Ti 5.3 per nm² at 2.26 Å, Nb–Ti 5.3 per nm² at 3.20 Å", "structure": {"cell_A": [[6.118, 6.118, 0.0], [-6.118, 6.118, 0.0], [0.0, 0.0, 38.4]], "symbols": "Ti C Ti C Ti C Ti C Ti C Ti C Ti C Ti C Ti C Ti C Ti C Ti C Ti C Ti C Ti C Ti C Ti C Ti C Ti C Ti C Ti C Ti C Ti C Ti C Ti C Ti C Ti C Ti C Ti C Ti C Ti C Ti C Ti C Ti C Ti C Ti C Ti C Ti C Ti C Ti C Ti C Ti C Ti C Ti C Ti C Ti C Ti C Ti C Nb N Nb N Nb N Nb N Nb N Nb N Nb N Nb N Nb N Nb N Nb N Nb N Nb N Nb N Nb N Nb N Nb N Nb N Nb N Nb N Nb N Nb N Nb N Nb N Nb N Nb N Nb N Nb N Nb N Nb N Nb N Nb N Nb N Nb N Nb N Nb N Nb N Nb N Nb N Nb N Nb N Nb N Nb N Nb N Nb N", "substrate_atoms": 96, "positions_from_the_learned_potential_A": [[-1.53, 4.59, 7.28], [3.06, 9.18, 7.18], [-3.06, 3.06, 9.37], [-1.53, 4.59, 9.35], [-1.53, 4.59, 11.51], [3.06, 9.18, 11.5], [-3.05, 3.05, 13.67], [-1.53, 4.59, 13.67], [-1.58, 4.59, 15.84], [3.04, 9.19, 15.85], [3.14, 9.09, 18.09], [-1.58, 4.59, 17.95], [-1.53, 7.65, 7.28], [-3.06, 6.12, 7.18], [-3.06, 6.12, 9.37], [-1.53, 7.65, 9.35], [-1.53, 7.65, 11.51], [-3.06, 6.12, 11.5], [-3.05, 6.13, 13.67], [-1.53, 7.65, 13.67], [-1.53, 7.65, 15.81], [-3.08, 6.1, 15.86], [-2.98, 6.2, 18.09], [-1.53, 7.65, 17.95], [1.53, 1.53, 7.28], [6.12, 6.12, 7.18], [-0.0, 0.0, 9.37], [1.53, 1.53, 9.35], [1.53, 1.53, 11.51], [-0.0, 12.23, 11.5], [-0.01, 0.01, 13.67], [-4.59, 7.64, 13.67], [-4.59, 7.59, 15.84], [0.02, 12.21, 15.85], [6.03, 6.2, 18.1], [-4.59, 7.6, 17.95], [1.53, 4.59, 7.28], [-0.0, 3.06, 7.18], [-0.0, 3.06, 9.37], [1.53, 4.59, 9.35], [1.53, 4.59, 11.51], [-0.0, 3.06, 11.5], [0.0, 3.06, 13.67], [1.53, 4.59, 13.66], [1.53, 4.59, 15.79], [-0.0, 3.05, 15.84], [0.04, 3.09, 17.9], [1.53, 4.59, 17.92], [1.53, 7.65, 7.28], [-0.0, 6.12, 7.18], [-0.0, 6.12, 9.37], [1.53, 7.65, 9.35], [1.53, 7.65, 11.51], [-0.0, 6.12, 11.5], [0.0, 6.12, 13.67], [1.53, 7.65, 13.67], [1.53, 7.7, 15.83], [-0.0, 6.12, 15.84], [0.04, 6.08, 17.91], [1.53, 7.69, 17.94], [1.53, 10.71, 7.28], [-0.0, 9.18, 7.18], [-0.0, 9.18, 9.37], [1.53, 10.71, 9.35], [-4.59, 4.59, 11.51], [-0.0, 9.18, 11.5], [-0.01, 9.17, 13.67], [1.53, 10.7, 13.68], [1.53, 10.71, 15.72], [0.02, 9.19, 15.85], [-0.08, 9.09, 18.09], [1.52, 10.71, 18.76], [4.59, 4.59, 7.28], [3.06, 3.06, 7.18], [3.06, 3.06, 9.37], [4.59, 4.59, 9.35], [4.59, 4.59, 11.51], [-3.06, 9.18, 11.5], [3.06, 3.06, 13.67], [-1.53, 10.7, 13.67], [-1.48, 10.71, 15.83], [-3.06, 9.17, 15.84], [3.02, 3.1, 17.91], [-1.49, 10.7, 17.94], [4.59, 7.65, 7.28], [3.06, 6.12, 7.18], [3.06, 6.12, 9.37], [4.59, 7.65, 9.35], [-1.53, 1.53, 11.51], [3.06, 6.12, 11.5], [3.06, 6.12, 13.67], [4.59, 7.64, 13.67], [4.59, 7.65, 15.81], [3.06, 6.12, 15.84], [3.02, 6.08, 17.9], [4.59, 7.65, 17.94], [1.54, 8.67, 31.22], [1.54, 6.62, 30.35], [0.52, 7.64, 28.67], [0.52, 5.6, 27.8], [1.54, 8.66, 26.09], [1.54, 6.62, 25.23], [0.52, 7.64, 23.52], [0.52, 5.61, 22.68], [-0.49, 6.62, 20.95], [1.54, 6.6, 20.29], [-2.54, 4.59, 31.22], [-2.54, 2.54, 30.35], [-3.56, 3.56, 28.67], [2.56, 7.64, 27.8], [-2.54, 4.58, 26.09], [-2.54, 2.55, 25.23], [-3.56, 3.56, 23.52], [2.56, 7.64, 22.67], [1.54, 8.64, 20.93], [-2.58, 2.58, 20.24], [-0.5, 6.63, 31.22], [-0.5, 4.58, 30.35], [-1.52, 5.6, 28.67], [-1.52, 3.56, 27.8], [-0.5, 6.62, 26.09], [-0.5, 4.58, 25.23], [-1.52, 5.6, 23.52], [-1.52, 3.56, 22.67], [-2.51, 4.58, 20.93], [-0.47, 4.58, 20.29], [3.58, 6.63, 31.22], [3.58, 4.58, 30.35], [2.56, 5.6, 28.67], [2.56, 3.56, 27.8], [3.58, 6.62, 26.09], [3.58, 4.58, 25.23], [2.56, 5.6, 23.53], [2.57, 3.56, 22.69], [1.54, 4.58, 20.91], [3.55, 4.58, 20.29], [-0.5, 2.55, 31.22], [-0.5, 0.51, 30.35], [-1.52, 1.52, 28.67], [4.6, 5.6, 27.8], [-0.5, 2.54, 26.09], [-0.5, 0.51, 25.23], [-1.52, 1.52, 23.52], [4.6, 5.6, 22.67], [3.58, 6.62, 20.95], [-0.46, 0.46, 20.24], [1.54, 4.59, 31.22], [1.54, 2.54, 30.35], [0.52, 3.56, 28.67], [0.52, 1.52, 27.8], [1.54, 4.58, 26.09], [1.54, 2.55, 25.23], [0.52, 3.56, 23.53], [0.52, 1.52, 22.67], [-0.5, 2.55, 20.95], [1.54, 2.57, 20.29], [-0.5, 10.71, 31.22], [-0.5, 8.66, 30.35], [-1.52, 9.68, 28.67], [-1.52, 7.64, 27.8], [-0.5, 10.7, 26.09], [-0.5, 8.66, 25.23], [-1.51, 9.68, 23.52], [-1.52, 7.64, 22.66], [-2.54, 8.67, 20.95], [-0.46, 8.71, 20.24], [-4.58, 6.63, 31.22], [-4.58, 4.58, 30.35], [-5.6, 5.6, 28.67], [0.52, 9.68, 27.8], [-4.58, 6.62, 26.09], [-4.58, 4.58, 25.23], [-5.6, 5.6, 23.52], [0.53, 9.69, 22.66], [-0.52, 10.7, 20.93], [-4.58, 4.58, 20.2], [-2.54, 8.67, 31.22], [-2.54, 6.62, 30.35], [-3.56, 7.64, 28.67], [-3.56, 5.6, 27.8], [-2.54, 8.66, 26.09], [-2.54, 6.62, 25.23], [-3.56, 7.64, 23.52], [-3.56, 5.6, 22.65], [-4.58, 6.65, 20.93], [-2.58, 6.58, 20.24]], "relaxed_positions_A": [[-1.53, 4.59, 7.28], [3.06, 9.18, 7.18], [-3.06, 3.06, 9.37], [-1.53, 4.59, 9.35], [-1.53, 4.59, 11.51], [3.06, 9.18, 11.5], [-3.05, 3.05, 13.66], [-1.53, 4.59, 13.66], [-1.58, 4.59, 15.83], [3.04, 9.2, 15.86], [3.13, 9.1, 18.09], [-1.55, 4.59, 17.94], [-1.53, 7.65, 7.28], [-3.06, 6.12, 7.18], [-3.06, 6.12, 9.37], [-1.53, 7.65, 9.35], [-1.53, 7.65, 11.51], [-3.06, 6.12, 11.5], [-3.05, 6.12, 13.66], [-1.53, 7.65, 13.68], [-1.53, 7.65, 15.8], [-3.08, 6.1, 15.85], [-2.98, 6.19, 18.08], [-1.53, 7.65, 17.98], [1.53, 1.53, 7.28], [6.12, 6.12, 7.18], [-0.0, 0.0, 9.37], [1.53, 1.53, 9.35], [1.53, 1.53, 11.51], [-0.0, 12.23, 11.5], [-0.01, 0.01, 13.66], [-4.59, 7.64, 13.66], [-4.59, 7.6, 15.83], [0.02, 12.21, 15.86], [6.04, 6.19, 18.09], [-4.59, 7.63, 17.95], [1.53, 4.59, 7.28], [-0.0, 3.06, 7.18], [-0.0, 3.06, 9.37], [1.53, 4.59, 9.35], [1.53, 4.59, 11.51], [-0.0, 3.06, 11.5], [-0.0, 3.06, 13.67], [1.53, 4.59, 13.67], [1.53, 4.59, 15.78], [-0.01, 3.05, 15.83], [0.03, 3.09, 17.87], [1.53, 4.59, 17.92], [1.53, 7.65, 7.28], [-0.0, 6.12, 7.18], [-0.0, 6.12, 9.37], [1.53, 7.65, 9.35], [1.53, 7.65, 11.51], [-0.0, 6.12, 11.5], [-0.0, 6.12, 13.67], [1.53, 7.65, 13.66], [1.53, 7.7, 15.83], [-0.01, 6.13, 15.83], [0.03, 6.08, 17.88], [1.53, 7.66, 17.94], [1.53, 10.71, 7.28], [-0.0, 9.18, 7.18], [-0.0, 9.18, 9.37], [1.53, 10.71, 9.35], [-4.59, 4.59, 11.51], [-0.0, 9.18, 11.5], [-0.01, 9.17, 13.66], [1.53, 10.71, 13.69], [1.53, 10.71, 15.71], [0.02, 9.2, 15.85], [-0.07, 9.1, 18.09], [1.53, 10.7, 18.87], [4.59, 4.59, 7.28], [3.06, 3.06, 7.18], [3.06, 3.06, 9.37], [4.59, 4.59, 9.35], [4.59, 4.59, 11.51], [-3.06, 9.18, 11.5], [3.06, 3.06, 13.67], [-1.53, 10.71, 13.66], [-1.48, 10.71, 15.83], [-3.05, 9.17, 15.83], [3.02, 3.09, 17.88], [-1.51, 10.71, 17.95], [4.59, 7.65, 7.28], [3.06, 6.12, 7.18], [3.06, 6.12, 9.37], [4.59, 7.65, 9.35], [-1.53, 1.53, 11.51], [3.06, 6.12, 11.5], [3.06, 6.12, 13.67], [4.59, 7.65, 13.68], [4.59, 7.65, 15.8], [3.07, 6.13, 15.83], [3.03, 6.09, 17.87], [4.59, 7.65, 17.99], [1.54, 8.67, 31.27], [1.54, 6.62, 30.4], [0.52, 7.64, 28.72], [0.52, 5.6, 27.85], [1.54, 8.66, 26.14], [1.54, 6.62, 25.28], [0.52, 7.64, 23.57], [0.52, 5.61, 22.73], [-0.49, 6.62, 20.99], [1.54, 6.59, 20.37], [-2.54, 4.59, 31.27], [-2.54, 2.54, 30.4], [-3.56, 3.56, 28.72], [2.56, 7.64, 27.85], [-2.54, 4.58, 26.14], [-2.54, 2.54, 25.28], [-3.56, 3.56, 23.56], [2.56, 7.64, 22.71], [1.54, 8.64, 20.97], [-2.59, 2.59, 20.28], [-0.5, 6.63, 31.27], [-0.5, 4.58, 30.4], [-1.52, 5.6, 28.72], [-1.52, 3.56, 27.85], [-0.5, 6.62, 26.14], [-0.5, 4.58, 25.28], [-1.52, 5.6, 23.57], [-1.52, 3.56, 22.71], [-2.52, 4.59, 20.97], [-0.47, 4.58, 20.37], [3.58, 6.63, 31.27], [3.57, 4.58, 30.4], [2.56, 5.6, 28.72], [2.56, 3.56, 27.85], [3.58, 6.62, 26.14], [3.58, 4.58, 25.28], [2.56, 5.61, 23.57], [2.56, 3.56, 22.73], [1.54, 4.58, 20.99], [3.54, 4.58, 20.37], [-0.5, 2.55, 31.27], [-0.5, 0.5, 30.4], [-1.52, 1.52, 28.72], [4.59, 5.6, 27.85], [-0.5, 2.54, 26.14], [-0.5, 0.51, 25.28], [-1.52, 1.52, 23.57], [4.6, 5.6, 22.71], [3.57, 6.62, 20.98], [-0.46, 0.46, 20.28], [1.54, 4.59, 31.27], [1.54, 2.54, 30.4], [0.52, 3.56, 28.72], [0.52, 1.52, 27.85], [1.54, 4.58, 26.14], [1.54, 2.54, 25.28], [0.52, 3.56, 23.57], [0.52, 1.52, 22.71], [-0.5, 2.55, 20.98], [1.54, 2.58, 20.37], [-0.5, 10.7, 31.27], [-0.5, 8.66, 30.4], [-1.52, 9.68, 28.72], [-1.52, 7.64, 27.85], [-0.5, 10.7, 26.14], [-0.5, 8.66, 25.28], [-1.52, 9.68, 23.57], [-1.52, 7.64, 22.7], [-2.55, 8.67, 20.99], [-0.46, 8.71, 20.27], [-4.58, 6.63, 31.27], [-4.58, 4.58, 30.4], [-5.6, 5.6, 28.72], [0.52, 9.68, 27.85], [-4.58, 6.62, 26.14], [-4.58, 4.58, 25.28], [-5.6, 5.6, 23.56], [0.52, 9.69, 22.69], [-0.53, 10.7, 20.98], [-4.58, 4.58, 20.28], [-2.54, 8.67, 31.27], [-2.54, 6.62, 30.4], [-3.56, 7.64, 28.72], [-3.56, 5.6, 27.85], [-2.54, 8.66, 26.14], [-2.54, 6.62, 25.28], [-3.56, 7.64, 23.57], [-3.56, 5.6, 22.69], [-4.58, 6.65, 20.98], [-2.58, 6.58, 20.27]], "largest_force_eV_per_A": 0.06}, "run_times": ["structure search with the learned potential PET-MAD and D3 (186 atoms): 266 s on 16 vCPUs (AMD EPYC).", "r²SCAN+rVV10 relaxation of a slab in our DFT code, 3 runs (90 to 186 atoms): 38 to 437 s each on 16 vCPUs (Intel Xeon).", "r²SCAN+rVV10 single point of a slab in our DFT code, 3 runs (90 to 186 atoms): 61 to 469 s each on 16 vCPUs (AMD EPYC, Intel Xeon)."]}